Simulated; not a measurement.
{"formula": "SnMoF6", "space_group": "P-1", "property": "Bader charges", "method": {"name": "r²SCAN+U (U = 2.7 eV on Mo), with Bader's analysis of the density", "program": "our DFT code", "known_error": "In our tests on over 100 crystals, our DFT code's and VASP's mean charges of an element differed by 0.01 e in the median, and by about 0.3 e at most, in perchlorates, where our DFT code's match a calculation with all the electrons."}, "notes": ["A Bader charge is not an oxidation state: in a salt it's usually smaller, and in an alloy it also counts how the atoms share the space.", "Our own script averages the atoms' charges, and gives any maximum of the density on a bond between two like atoms of a non-metal or metalloid to those atoms.", "The values leave out spin–orbit coupling.", "The remaining notes are on the crystal's structure and ground state.", "The gap in r²SCAN+U may be too narrow, but a U on Mo or W can also open a gap in a crystal that is really a metal.", "r²SCAN+U can choose the wrong magnetic order, or give one to a crystal that really has none."], "caution": "The crystal's structure or ground state is in some doubt; see the notes after the results.", "structure": {"cell": {"a": 5.117, "b": 5.573, "c": 5.924, "alpha": 91.44, "beta": 66.5, "gamma": 61.54}, "sites": [["Sn", "1a", 0, 0, 0], ["Mo", "1g", 0, 0.5, 0.5], ["F", "2i", 0.1708, 0.5681, 0.719], ["F", "2i", 0.1432, 0.7147, 0.2824], ["F", "2i", 0.4405, 0.1405, 0.2678]], "relaxed_in": "r²SCAN+U (U = 2.7 eV on Mo)", "starting_structure": "a calculated one from the Open Quantum Materials Database"}, "values": {"mean_charges_e": {"Sn": 1.74, "Mo": 2.64, "F": -0.73}, "mean_basin_volumes_Å3": {"Sn": 20.3, "Mo": 10.6, "F": 16.5}}, "ground_state": {"method": "r²SCAN+U", "program": "our DFT code", "energy_above_hull_meV_per_atom": 137, "magnetic_order": "antiferromagnetic", "kind_of_order_is_decided_in_this_method": false}, "notes_on_the_results": {"notes": ["The remaining notes are on the crystal's structure and ground state.", "The magnetic order is undecided, since the lowest states are too close to rank with confidence.", "The gap depends on the order: in r²SCAN+U and on the same k-points, another state, with a net moment of 2.0 μB per formula unit, has a gap that is 0.28 eV narrower."]}, "run_times": {"this_property": ["Our DFT code, r²SCAN+U single point with Bader charges (16 atoms, 160 k-points, spin-polarised): 43 s on 16 vCPUs (AMD EPYC)."]}}